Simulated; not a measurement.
{"formula": "AcFePH", "space_group": "P4/nmm", "property": "magnetic ground state among collinear orders", "method": {"name": "r²SCAN", "program": "dft", "known_error": "On metals of V to Ni other than oxides and halides in our tests, it told rightly whether a magnet has a net moment or is an antiferromagnet in 82 of 96, made strong magnets' net moments 14% too large on average, and gave moments to 13 of 22 that have no magnetic order."}, "notes": ["The moments are spins alone, and a site's is that within a sphere whose radius is about 0.4 of its atom's shortest bond.", "The values with spin–orbit coupling rest on a further run, with no atom moved and the spins started along c. All the others leave it out.", "Moments that are too large can reverse the polarisation's sign, as they do in iron.", "In our tests r²SCAN made most magnetic metals' net moments too large, a few by over half. A weak moment can be several times too large, and even a large one may not be real.", "In square sheets of Fe in tetrahedra, r²SCAN gives moments that are too large, and often a gap. Real crystals with such sheets are mostly metals, with smaller moments or, as in FeSe and LiFeAs, no magnetic order.", "r²SCAN puts the magnetic metals Cr, Fe and Co too low in energy beside many of their compounds, so this crystal's energy above the hull may be too high."], "caution": "Some of these results are doubtful; see the notes after them.", "structure": {"origin_choice": 2, "cell": {"a": 3.936, "c": 8.998}, "sites": [["Ac", "2c", 0.25, 0.25, 0.3166], ["Fe", "2a", 0.75, 0.25, 0], ["P", "2c", 0.25, 0.25, 0.8415], ["H", "2b", 0.75, 0.25, 0.5]], "relaxed_in": "r²SCAN", "starting_structure": "a calculated one from the Alexandria database"}, "values": {"magnetic_order": "ferromagnetic", "kind_of_order_is_decided_in_this_method": false, "net_moment_μB_per_formula_unit": 2.96, "magnetisation_T": 0.49, "site_moments_μB": {"Fe": 2.89, "P": 0.05}, "spin_polarisation_at_fermi_level_percent": -38, "with_spin_orbit": {"sizes_of_spin_moments_μB": {"Fe": 2.86}, "net_spin_moment_μB_per_formula_unit": 2.92}, "without_it_on_the_same_k_points": {"sizes_of_spin_moments_μB": {"Fe": 2.87}, "net_spin_moment_μB_per_formula_unit": 2.92}, "list_of_orders": [{"order": "parallel spins", "energy_meV_per_magnetic_atom": 0}, {"order": "spins opposed in none of the Fe–Fe pairs at 2.78 Å and all at 9.00 Å", "energy_meV_per_magnetic_atom": 1.1}, {"order": "spins opposed in half of the Fe–Fe pairs at 2.78 Å and none at 9.00 Å", "energy_meV_per_magnetic_atom": 168}, {"order": "spins opposed in half of the Fe–Fe pairs at 2.78 Å and all at 9.00 Å", "energy_meV_per_magnetic_atom": 170}, {"order": "spins opposed in all of the Fe–Fe pairs at 2.78 Å and none at 9.00 Å", "energy_meV_per_magnetic_atom": 310}]}, "ground_state": {"method": "r²SCAN", "program": "dft", "energy_above_hull_meV_per_atom": 43}, "notes_on_the_results": {"notes": ["By their coarse meshes of k-points, the list's energies can be several meV off.", "The polarisation is averaged over about 0.1 eV, and is negative since it favours the minority spin.", "The magnetic order is undecided, since the lowest states are too close to rank with confidence. One of them has opposed spins and no net moment, and the values are for another.", "This is the lowest state found from 22 collinear starts. The list's distances and energies, per Fe, are from rougher runs with fewer k-points, on one structure close to the final one. With the two compared states relaxed and with the full k-points, the best other state lies 1.1 meV per Fe higher."]}}